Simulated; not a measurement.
{"property": "formation energy and charge levels of a defect in a 2D semiconductor or insulator", "host": "monolayer GaSe (GaSe type)", "formula": "GaSe", "defect": "Zn on a site of Ga", "symbol": "Zn_Ga", "series": ["Atoms on a site of Ga, in monolayer GaSe, with what is put in changing", "Monolayers with Zn on the site of a cation, with the host changing"], "method": "Plane-wave PAW DFT in our DFT code, on a free-standing monolayer that repeats only in its plane, with no symmetry and no vibrations. r²SCAN+rVV10 made 65 rough relaxations in a cell of 48 sites at one k-point, from different sites, remade bonds, random moves and net spins, and from the lowest neutral shapes among 120 relaxations in the learned potential PET-MAD and in another. r²SCAN+rVV10 relaxed the lowest few at each charge in the main cell of 144 sites at Γ, and HSE06, which has no dispersion here, relaxed the lowest few of those, and each charge's shape at the next. r²SCAN+rVV10 also tried HSE06's lowest. rev-vdW-DF2 relaxed only r²SCAN+rVV10's lowest, or failing that HSE06's. Each of these three functionals has its own lattice, which is held. Forces were brought under 0.025 eV/Å. The charges from −2 to +2 were tried. The screened hybrid is a single point on HSE06's structure. It is r²SCAN with a share of exact exchange that follows the sheet's calculated screening, from 13% at short range to 100% at long range. Spin–orbit coupling is only in the values that name it, which are single points with any moment along the normal. Each listed charge's lowest state in the main cell was tested by our DFT code's search for lower electronic states. A charged cell is corrected to a lone defect by our own form of the dielectric-slab correction (after Komsa and others, Phys. Rev. X 4, 031044), with r²SCAN+rVV10's static polarisabilities and the far atoms' potentials. VASP 6.6.1 repeated r²SCAN+rVV10's structures as single points.", "lab_check_and_known_error": "This kind missed its lab check for levels, sites and ionisation energies, and passed it for the type of doping. The levels were measured by tunnelling in Mo and W dichalcogenides on substrates, while these sheets are free, and are themselves uncertain by 0.1 to 0.35 eV. With spin–orbit shifts added, HSE06's one-electron levels missed 21 measured depths by 0.30 eV on average (14% of the gap, against a mark of 10%), mostly by being shallower, and ordered 87% of clearly different pairs rightly. Its charge transition levels missed 12 by 0.29 eV (15%), the screened hybrid's by 0.27 (14%), and both ordered only 55% rightly. HSE06 had the measured type of doping in 24 of 26 cases, and the site, shape or spin in 10 of 14, some of them measured on thicker crystals, and two hosts' ionisation energies missed by 3% on average. Before doubtful measurements were set aside those were 25 of 29, 10 of 15 and, for three hosts, 6%. No formation energy was checked against a measurement. In r²SCAN+rVV10, and mostly in Mo and W dichalcogenides, a cell about twice as large moved formation energies and levels by 0.02 eV on average (under 1% of the mean energy or gap), though a shallow carrier's can move by 0.2. In that functional VASP repeated 49 formation energies to 0.02 eV on average (0.7% of their mean size), and 99 levels to under 0.01 eV (0.3% of the gap). In 59 cases from across this kind, a search with three times the starts found an HSE06 state that was over 0.1 eV lower (4% of a typical gap) at 10 of 195 charges, by up to 0.85 eV, though at none in a Mo or W dichalcogenide.", "definitions": "A defect counts as named while its guests stay near their sites and no other atom leaves its own by most of a bond. Other defects of the same atoms, such as swaps, weren't searched in full. Charge transition levels are thermodynamic, between the lowest shapes and spins found at each charge, and include the weakly screened energy of charging a sheet in vacuum. Of the band gaps, only the screened hybrid's and G₀W₀'s have that energy too, so a level just beyond another method's edge (a negative depth) can be inside a free sheet's gap. The screened hybrid's depths can be a few tenths of an eV too large, as its gap is mostly wider than G₀W₀'s and lacks spin–orbit coupling. A substrate or a dielectric would narrow the gap, and make donors and acceptors shallower. A carrier spreads over the cell if its mean weight on the outer half of the atoms is over 60% of that on all. A charge that is only such a carrier isn't counted, and a method that doesn't hold a charge has no value for its levels. A defect that is positive at mid-gap acts as a donor, and one that is negative as an acceptor, while a neutral one may still be a deep trap. There two charges are given where a level lies within 0.1 eV, and a neutral defect's spread carrier counts as given up. The screening length is 2π times the in-plane polarisability. One-electron levels are Kohn–Sham eigenvalues above that method's valence band, aligned by the far atoms with no charge correction. They're among the ten bands on either side of the last filled one, less those that spread over the cell. Without spin or spin–orbit coupling each holds two electrons. HSE06's solid reservoirs have r²SCAN+rVV10's cells, which are scaled to its own minimum unless they hold layers, chains or molecules. In a limit that is rich in one of the host's elements, the monolayer sets the other's, and no further compound is considered. A method in which the monolayer is unstable against its elements has no such limits. Heights count from the bent sheet, and nearest atoms are in Å from the defect's middle, with z along the normal. Moments are Hirshfeld's. A small v is a vacancy.", "notes": ["At the charge +2, r²SCAN+rVV10 didn't hold a further hole at the defect.", "At the charge -2, r²SCAN+rVV10 didn't hold a further electron at the defect."], "host_values": {"lattice_constants_Å": {"HSE06": [3.776], "r²SCAN+rVV10": [3.751], "rev-vdW-DF2": [3.793]}, "bonds_in_HSE06_Å": {"Ga–Ga": [2.46], "Ga–Se": [2.47]}, "band_gap_eV": {"HSE06": 2.85, "screened hybrid": 3.74, "r²SCAN+rVV10": 2.59, "rev-vdW-DF2": 1.86, "r²SCAN+rVV10 with spin–orbit coupling": 2.57, "G₀W₀ from r²SCAN, on HSE06's structure": 3.68}, "valence_band_from_the_vacuum_eV": {"HSE06": -6.31, "screened hybrid": -6.79, "r²SCAN+rVV10": -6.08, "rev-vdW-DF2": -6.02, "r²SCAN+rVV10 with spin–orbit coupling": -6.06}, "static_screening_length_in_r²SCAN+rVV10_Å": 37.5, "carriers_trapped_by_the_perfect_sheet": {"about": "In the same cells and methods, the sheet with no defect was searched for a pair of holes or of electrons that traps itself, from joined atoms and broken bonds, and in HSE06 for a single carrier, from a few distortions. A positive depth means that they are lower trapped than in the band, and a negative one that the state is metastable. No barrier to trapping was calculated, and none of this was checked against a measurement.", "states": [{"carriers": "two electrons", "structure_in_HSE06": "One Ga lies 0.44 Å inwards and 0.91 Å sideways from a site of Ga, with 2 Ga at 2.42 and 2.65 Å and 2 Se at 2.49 Å. From it, that site's other neighbours are 1 Se at 3.48 Å. One Ga lies 0.45 Å inwards and 0.92 Å sideways from a site of Ga, with 2 Ga at 2.42 and 2.65 Å and 2 Se at 2.48 and 2.50 Å. From it, that site's other neighbours are 1 Se at 3.50 Å. Those two sites are 4.51 Å apart.", "transition": "(0/-2)", "below_the_conduction_band_eV": {"HSE06": -0.55, "screened hybrid": -0.11, "r²SCAN+rVV10": -0.57}}, {"carriers": "a hole", "structure_in_HSE06": "No bond is made or broken. The largest moment is 0.08 μB, on Se.", "transition": "(+1/0)", "above_the_valence_band_eV": {"HSE06": -0.27, "screened hybrid": 0.17}}, {"carriers": "two holes", "structure_in_HSE06": "Of the host's atoms, these have drawn apart: Ga–Ga from 2.46 to 4.26 Å.", "transition": "(+2/0)", "above_the_valence_band_eV": {"HSE06": -0.57, "screened hybrid": -0.21, "r²SCAN+rVV10": -0.91}}]}, "formation_energy_eV_per_formula_unit": {"HSE06": -1.42, "r²SCAN+rVV10": -1.26, "rev-vdW-DF2": -1.06}}, "formation_energy_when_neutral_eV": {"from hcp Zn and solid Ga (Cmce)": {"HSE06": 0.96, "r²SCAN+rVV10": 0.94, "rev-vdW-DF2": 0.85}, "on the two limits": "They are lower bounds, since a guest's own compounds with the host's elements may form first, which can raise them by several eV.", "Ga-rich, with Zn from hcp Zn": {"HSE06": 0.96, "r²SCAN+rVV10": 0.94, "rev-vdW-DF2": 0.85}, "Se-rich, with Zn from hcp Zn": {"HSE06": -0.46, "r²SCAN+rVV10": -0.32, "rev-vdW-DF2": -0.21}}, "charge_with_the_Fermi_level_at_mid_gap": {"HSE06": "-1", "screened hybrid": "-1", "r²SCAN+rVV10": "-1", "rev-vdW-DF2": "-1"}, "charges_stable_within_the_gap": {"HSE06": [1, 0, -1], "screened hybrid": [1, 0, -1]}, "charge_transition_levels": [{"transition": "(+1/0)", "from_the_vacuum_eV": {"HSE06": -5.75, "screened hybrid": -5.95, "r²SCAN+rVV10": -6.04, "rev-vdW-DF2": -6.01, "r²SCAN+rVV10 with spin–orbit coupling": -6.04}, "above_the_valence_band_eV": {"HSE06": 0.57, "screened hybrid": 0.85, "r²SCAN+rVV10": 0.04, "rev-vdW-DF2": 0.0, "r²SCAN+rVV10 with spin–orbit coupling": 0.02}, "below_the_conduction_band_eV": {"HSE06": 2.28, "screened hybrid": 2.89, "r²SCAN+rVV10": 2.55, "rev-vdW-DF2": 1.86, "r²SCAN+rVV10 with spin–orbit coupling": 2.55}}, {"transition": "(0/-1)", "from_the_vacuum_eV": {"HSE06": -5.27, "screened hybrid": -5.29, "r²SCAN+rVV10": -5.23, "rev-vdW-DF2": -5.28, "r²SCAN+rVV10 with spin–orbit coupling": -5.23}, "above_the_valence_band_eV": {"HSE06": 1.04, "screened hybrid": 1.5, "r²SCAN+rVV10": 0.85, "rev-vdW-DF2": 0.74, "r²SCAN+rVV10 with spin–orbit coupling": 0.83}, "below_the_conduction_band_eV": {"HSE06": 1.8, "screened hybrid": 2.23, "r²SCAN+rVV10": 1.74, "rev-vdW-DF2": 1.13, "r²SCAN+rVV10 with spin–orbit coupling": 1.74}}], "agreement_of_the_methods": "HSE06, r²SCAN+rVV10 and rev-vdW-DF2 agree on the sign of the formation energy from the elements, and span 0.11 eV, or 11% of the largest. HSE06, screened hybrid, r²SCAN+rVV10 and rev-vdW-DF2 agree on its charge at mid-gap. From the vacuum, the 4 functionals' (+1/0) levels span 0.29 eV, or 10% of HSE06's gap. From the vacuum, the 4 functionals' (0/-1) levels span 0.06 eV, or 2% of HSE06's gap.", "states": [{"charge": 1, "method": "HSE06", "net_spin_μB": 0, "structure": "One Zn lies 0.97 Å outwards from a site of Ga, with 3 Se at 2.37 Å. From it, that site's other neighbours are 1 Ga at 4.24 Å.", "Bader_charges_e": ["Zn +0.79"], "one_electron_levels_in_the_gap_eV": {"HSE06": ["2.36: empty, 49% on Ga, 43% on Se, 9% on Zn", "2.62: empty, 54% on Ga, 46% on Se"], "r²SCAN+rVV10 with spin–orbit coupling": ["1.66 (×2): empty", "2.31 (×2): empty"]}, "charge_correction_eV": 0.75, "nearest_atoms": ["Zn 0.00 0.00 2.18", "Se 2.03 -1.17 2.47", "Se 0.00 2.35 2.47", "Se -2.04 -1.17 2.47", "Ga 0.00 0.00 -2.07", "Ga -1.92 3.30 1.29", "Ga 1.89 -3.31 1.29", "Ga 3.82 0.02 1.29", "Ga 1.92 3.30 1.29", "Ga -1.90 -3.31 1.29", "Ga -3.82 0.02 1.29"]}, {"charge": 0, "method": "HSE06", "net_spin_μB": 1, "structure": "One Zn lies 0.20 Å outwards from a site of Ga, with 3 Se at 2.43 Å and 1 Ga at 2.68 Å.", "largest_moments_μB": ["Ga 0.26", "Zn 0.15", "Se 0.10", "Se 0.10", "Se 0.10", "Se 0.07", "Se 0.07"], "Bader_charges_e": ["Zn +0.65"], "one_electron_levels_in_the_gap_eV": {"HSE06": ["0.19: up, filled, 62% on Se, 31% on Ga, 8% on Zn", "1.15: down, empty, 52% on Se, 33% on Ga, 15% on Zn"], "r²SCAN+rVV10 with spin–orbit coupling": ["0.18: filled", "0.65: empty"]}, "nearest_atoms": ["Zn 0.00 0.00 1.47", "Se 0.00 2.26 2.37", "Se 1.95 -1.13 2.38", "Se -1.96 -1.13 2.37", "Ga 0.00 0.00 -1.21", "Ga -1.91 3.30 1.27", "Ga -3.81 0.00 1.27", "Ga 1.90 -3.30 1.28", "Ga 3.81 0.00 1.28", "Ga 1.90 3.30 1.27", "Ga -1.91 -3.30 1.27"]}, {"charge": -1, "method": "HSE06", "net_spin_μB": 0, "structure": "One Zn lies 0.08 Å outwards from a site of Ga, with 1 Ga at 2.44 Å and 3 Se at 2.50 Å.", "Bader_charges_e": ["Zn +0.60"], "one_electron_levels_in_the_gap_eV": {"HSE06": ["0.08 (×2): filled, 64% on Se, 36% on Ga", "0.38: filled, 60% on Se, 29% on Ga, 11% on Zn"], "r²SCAN+rVV10 with spin–orbit coupling": ["0.07 (×4): filled", "0.38 (×2): filled"]}, "charge_correction_eV": 0.74, "nearest_atoms": ["Zn 0.00 0.00 1.35", "Ga -0.01 0.00 -1.09", "Se 1.93 -1.12 2.48", "Se 0.00 2.23 2.48", "Se -1.94 -1.12 2.48", "Ga 1.83 3.25 1.26", "Ga -1.84 3.25 1.26", "Ga 3.73 -0.03 1.26", "Ga 1.89 -3.21 1.26", "Ga -1.90 -3.21 1.26", "Ga -3.73 -0.03 1.26"]}], "run_times": ["r²SCAN+rVV10 single point in our DFT code (48 atoms): 17 s on 4 vCPUs (AMD EPYC).", "r²SCAN+rVV10 rough relaxations of the search, up to eight in turn, in our DFT code, 17 runs (48 atoms): 51 to 4,269 s each on 4 vCPUs (Intel Xeon).", "relaxations with a learned potential, and not DFT (48 atoms): 10 s on one shared H100.", "relaxations with the learned potential PET-MAD, and not DFT (48 atoms): 108 s on 16 vCPUs (AMD EPYC).", "r²SCAN+rVV10 single point in our DFT code, 5 runs (144 atoms): 64 to 154 s each on 16 vCPUs (AMD EPYC, Intel Xeon).", "r²SCAN+rVV10 relaxation in our DFT code, 9 runs (144 atoms): 124 to 763 s each on 16 vCPUs (AMD EPYC, Intel Xeon).", "HSE06 single point in our DFT code (144 atoms): 14 s on one H200.", "HSE06 relaxation in our DFT code, 3 runs (144 atoms): 297 to 469 s each on 16 vCPUs (Intel Xeon).", "HSE06 relaxation in our DFT code, 5 runs (144 atoms): 14 to 25 s each on one H200.", "HSE06 search for a lower electronic state in our DFT code, 3 runs (144 atoms): 39 to 52 s each on one H200.", "r²SCAN+rVV10 search for a lower electronic state in our DFT code, 3 runs (144 atoms): 203 to 262 s each on 16 vCPUs (AMD EPYC, Intel Xeon).", "screened hybrid single point in our DFT code (144 atoms): 48 s on one H200.", "screened hybrid single point with a search for a lower electronic state in our DFT code, 3 runs (144 atoms): 59 to 128 s each on one H200.", "rev-vdW-DF2 single point in our DFT code (144 atoms): 47 s on 16 vCPUs (AMD EPYC).", "rev-vdW-DF2 relaxation with a search for a lower electronic state in our DFT code, 3 runs (144 atoms): 115 to 439 s each on 16 vCPUs (Intel Xeon).", "r²SCAN+rVV10 spin–orbit single point in our DFT code (144 atoms): 16 s on one H200.", "r²SCAN+rVV10 spin–orbit single point with a search for a lower electronic state in our DFT code, 3 runs (144 atoms): 15 to 39 s each on one H200."]}